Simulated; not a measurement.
{"formula": "La4NiPd3", "space_group": "Pmm2", "property": "Bader charges", "method": {"name": "r²SCAN, with Bader's analysis of the density", "program": "our DFT code", "known_error": "In our tests on over 100 crystals, our DFT code's and VASP's mean charges of an element differed by 0.01 e in the median, and by about 0.3 e at most, in perchlorates, where our DFT code's match a calculation with all the electrons."}, "notes": ["Sites are numbered by element in the order of the structure's list, and are given only where an element's atoms differ by 0.05 e or more.", "A Bader charge is not an oxidation state: in a salt it's usually smaller, and in an alloy it also counts how the atoms share the space.", "Our own script averages the atoms' charges, and gives any maximum of the density on a bond between two like atoms of a non-metal or metalloid to those atoms.", "Electrons between the atoms, as in an electride, count as an atom's unless the density has a maximum there."], "values": {"mean_charges_e": {"La": 1.32, "Ni": -1.17, "Pd": -1.37}, "charges_of_unlike_sites_e": {"La1": 1.32, "La2": 1.38, "La3": 1.32, "La4": 1.26, "Pd1": -1.41, "Pd2": -1.35, "Pd3": -1.34}, "mean_basin_volumes_Å3": {"La": 23.6, "Ni": 23.1, "Pd": 27.3}}, "structure": {"cell": {"a": 3.944, "b": 4.613, "c": 10.956}, "sites": [["La", "1a", 0, 0, 0], ["La", "1b", 0, 0.5, 0.2784], ["La", "1c", 0.5, 0, 0.518], ["La", "1d", 0.5, 0.5, 0.7795], ["Ni", "1a", 0, 0, 0.7301], ["Pd", "1b", 0, 0.5, 0.5634], ["Pd", "1c", 0.5, 0, 0.2311], ["Pd", "1d", 0.5, 0.5, 0.0567]], "relaxed_in": "r²SCAN", "starting_structure": "a calculated one from the Alexandria database"}, "ground_state": {"method": "r²SCAN", "program": "our DFT code", "energy_above_hull_meV_per_atom": 10, "magnetic_order": "none"}, "run_times": {"this_property": ["Our DFT code, r²SCAN single point with Bader charges (8 atoms, 432 k-points): 67 s on 4 vCPUs (AMD EPYC)."]}}